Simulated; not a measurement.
{"material": "AuSn₂ with Pt on 3 of 8 Au sites and Ga on 5 of 16 Sn sites", "family": "alloyed compounds of solder joints and wire bonds", "design": {"compound": "AuSn2", "pad_additive": "Pt", "pad_percent": 40, "solder_additive": "Ga", "solder_percent": 30}, "formula": "Au5Pt3Sn11Ga5", "started_from": "a measured structure of the plain compound (Zeitschrift für Naturforschung B 61, 108, 2006; Crystallography Open Database 7209398)", "space_group_of_that_start": "Pbca", "method": "r²SCAN, at 0 K, with the cell and atoms relaxed and without spin–orbit coupling", "check_against_measurements": {"summary": "For plain compounds the change of volume passed its check against diffraction, where differences between two missed by 1.6 percentage points (root mean square, 106 crystals), or 2.1 for those of Fe and Co (19). So did an additive's effect on it in alloys without Fe or Co, missing by 0.8 in 10 series. The heat was compared with calorimetry on 52 crystals, and on 11 additions, whose effects it missed by 3.7 kJ for each mole of atoms, against a bar of 2.5, and the energy above rivals is unchecked.", "properties": {"change of volume": {"bar": "missed, with an error in an additive's effect of 1.01 percentage points in alloys with Fe or Co, the only ones that missed, against a bar of 1 and 1.7 for predicting no change", "least_change_taken_as_resolved": "2.2 percentage points"}, "heat of reaction": {"bar": "missed, with an error in a change of 11 kJ for each mole of atoms, against a bar of 8 and 27 for predicting no change", "least_change_taken_as_resolved": "11.1 kJ/mol of atoms"}}}, "warnings": "The compound is in the lowest of the ordered structures that were tried, which isn't always the one that is known, and it may form only when hot or under pressure. Most measured compounds of Cu, Ni, Fe and Co give out more heat than is calculated, so a positive heat needn't mean that one doesn't form. The rivals are the elements and a list of binary compounds, calculated in the same way, with no solid solutions or ternary compounds. Phonons aren't tested.", "volume_change_on_forming_from_the_solid_elements_percent": 1.15, "heat_of_formation_kJ_per_mole_of_atoms": -26.82, "energy_above_its_rivals_kJ_per_mole_of_atoms": 5.65, "rivals_lowest_mixture_by_shares_of_the_atoms": {"AuSn2": 0.625, "PtGa2": 0.312, "PtSn2": 0.063}, "largest_move_of_an_atom_on_relaxing_angstrom": 0.28, "largest_strain_of_the_cells_shape_percent": 5.7, "passes_the_test_of_stability": false, "test_of_stability": "On relaxing, no atom moves by over 0.6 Å and the cell's shape strains by at most 12%. The crystal also lies at most 5 kJ for each mole of atoms above its rivals, or, if the compound without additives already lies above its own rivals, at most 5 kJ more than that.", "volume_cubic_angstrom_per_atom": 22.452, "density_g_per_cm3": 9.937, "structure_before_relaxing": {"cell_angstrom": [[6.7738, 0.0, 0.0], [0.0, 6.8847, 0.0], [0.0, 0.0, 11.561]], "symbols": ["Au", "Au", "Au", "Au", "Au", "Pt", "Pt", "Pt", "Sn", "Sn", "Sn", "Sn", "Sn", "Sn", "Sn", "Sn", "Ga", "Ga", "Ga", "Ga", "Sn", "Sn", "Sn", "Ga"], "fractional_positions": [[0.0118, 0.1081, 0.1165], [0.9882, 0.8919, 0.8835], [0.4882, 0.8919, 0.6165], [0.5118, 0.1081, 0.3835], [0.5118, 0.3919, 0.8835], [0.4882, 0.6081, 0.1165], [0.9882, 0.6081, 0.3835], [0.0118, 0.3919, 0.6165], [0.1291, 0.0278, 0.6723], [0.8709, 0.9722, 0.3277], [0.3709, 0.9722, 0.1723], [0.6291, 0.0278, 0.8277], [0.6291, 0.4722, 0.3277], [0.3709, 0.5278, 0.6723], [0.8709, 0.5278, 0.8277], [0.1291, 0.4722, 0.1723], [0.1474, 0.2488, 0.4106], [0.8526, 0.7512, 0.5894], [0.3526, 0.7512, 0.9106], [0.6474, 0.2488, 0.0894], [0.6474, 0.2512, 0.5894], [0.3526, 0.7488, 0.4106], [0.8526, 0.7488, 0.0894], [0.1474, 0.2512, 0.9106]]}, "structure_after_relaxing": {"cell_angstrom": [[6.3886, 0.0429, 0.0003], [0.0531, 6.9862, -0.0181], [0.0041, -0.0299, 12.0736]], "symbols": ["Au", "Au", "Au", "Au", "Au", "Pt", "Pt", "Pt", "Sn", "Sn", "Sn", "Sn", "Sn", "Sn", "Sn", "Sn", "Ga", "Ga", "Ga", "Ga", "Sn", "Sn", "Sn", "Ga"], "fractional_positions": [[0.00272, 0.10491, 0.11671], [1.00454, 0.90292, 0.8783], [0.50398, 0.90369, 0.62227], [0.49784, 0.10591, 0.37562], [0.49745, 0.39833, 0.89146], [0.49001, 0.59085, 0.10803], [0.99146, 0.5944, 0.39041], [0.00714, 0.40958, 0.60764], [0.09139, 0.04905, 0.67158], [0.90768, 0.95625, 0.32648], [0.40487, 0.95485, 0.16897], [0.59496, 0.02948, 0.83219], [0.62516, 0.47191, 0.31159], [0.37113, 0.54242, 0.68597], [0.89967, 0.51742, 0.81592], [0.12474, 0.46659, 0.18683], [0.12244, 0.25675, 0.42547], [0.8787, 0.74843, 0.57178], [0.36555, 0.74661, 0.93179], [0.62769, 0.25361, 0.07974], [0.63363, 0.26622, 0.57015], [0.36264, 0.74366, 0.42893], [0.86289, 0.73875, 0.06985], [0.13169, 0.24736, 0.93229]]}, "additives_sites": "One ordered arrangement, the lowest that the learned potential PET-MAD found on relaxing candidates. It also gave the starting volume.", "run_times": ["search of arrangements with the learned potential PET-MAD (24 atoms): 141 s on 16 vCPUs (AMD EPYC).", "r²SCAN relaxation of the cell (24 atoms): 1,015 s on 16 vCPUs (AMD EPYC).", "r²SCAN relaxation of the cell (24 atoms): 388 s on 60 vCPUs (AMD EPYC).", "r²SCAN bands in the DFT code (24 atoms): 102 s on 60 vCPUs (AMD EPYC)."]}